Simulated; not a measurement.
{"series": "Permittivity and gap: perovskite BaZrO₃, as a (110) film under biaxial strain", "what_changes": "the strain", "about": "These values are gathered from the members' own records, and the series may have further members that aren't given here. A pair of members is compared in the methods that have both. The methods disagree on it if two put it in opposite orders, each by more than any stated margin, and it's otherwise too close to tell if one is within that margin. Signs are counted likewise. A percentage is null where the mean size is within the margin. Agreement between methods doesn't show that they're right.", "quantities": [{"quantity": "1000 over the static permittivity normal to the film", "methods_and_checks": ["DFT in VASP at 0 K, in small ordered cells, from structures that the learned potential PET-MAD proposed. Each functional has its own relaxations. A ferroelectric cell's permittivity is that of one frozen domain. So a dopant or strain that makes it more polar can lower it here, and yet raise it at room temperature, by bringing the Curie point nearer. No such permittivity has a check against measurements. Of the checks against measurements that bear on such cells, r²SCAN+rVV10 passed 2 and missed 1, as the members' records say."], "members": [{"member": "−2%", "r²SCAN+rVV10": 23.1, "PBEsol": 21.7, "LDA": 24.7}, {"member": "0%", "note": "Its own record lists a doubt.", "r²SCAN+rVV10": 20.5, "PBEsol": 18.6, "LDA": 21.0}, {"member": "+2%", "r²SCAN+rVV10": 22.1, "PBEsol": 19.2, "LDA": 22.0}], "agreement": {"margin": 0.4, "all methods": {"on_each_member's_sign": {"agree": 3, "disagree": 0}, "on_each_pair's_order": {"agree": 3, "disagree": 0}}, "PBEsol against r²SCAN+rVV10": {"on_each_member's_sign": {"agree": 3, "disagree": 0}, "on_each_pair's_order": {"agree": 3, "disagree": 0}, "mean_difference": -2.07, "mean_absolute_difference_as_percent_of_the_mean_size": 9.4, "mean_absolute_difference_in_changes_between_members_as_percent_of_their_mean_size": 57.7}, "LDA against r²SCAN+rVV10": {"on_each_member's_sign": {"agree": 3, "disagree": 0}, "on_each_pair's_order": {"agree": 3, "disagree": 0}, "mean_difference": 0.667, "mean_absolute_difference_as_percent_of_the_mean_size": 3.3, "mean_absolute_difference_in_changes_between_members_as_percent_of_their_mean_size": 65.4}}}, {"quantity": "1000 over the mean static permittivity", "methods_and_checks": ["DFT in VASP at 0 K, in small ordered cells, from structures that the learned potential PET-MAD proposed. Each functional has its own relaxations. A ferroelectric cell's permittivity is that of one frozen domain. So a dopant or strain that makes it more polar can lower it here, and yet raise it at room temperature, by bringing the Curie point nearer. No such permittivity has a check against measurements. Of the checks against measurements that bear on such cells, r²SCAN+rVV10 passed 2 and missed 1, as the members' records say."], "members": [{"member": "−2%", "r²SCAN+rVV10": 25.4, "PBEsol": 22.6, "LDA": 24.5}, {"member": "0%", "note": "Its own record lists a doubt.", "r²SCAN+rVV10": 20.4, "PBEsol": 17.9, "LDA": 20.0}, {"member": "+2%", "r²SCAN+rVV10": 15.2, "PBEsol": 13.2, "LDA": 16.6}], "agreement": {"margin": 0.4, "all methods": {"on_each_member's_sign": {"agree": 3, "disagree": 0}, "on_each_pair's_order": {"agree": 3, "disagree": 0}}, "PBEsol against r²SCAN+rVV10": {"on_each_member's_sign": {"agree": 3, "disagree": 0}, "on_each_pair's_order": {"agree": 3, "disagree": 0}, "mean_difference": -2.43, "mean_absolute_difference_as_percent_of_the_mean_size": 12.0, "mean_absolute_difference_in_changes_between_members_as_percent_of_their_mean_size": 7.8}, "LDA against r²SCAN+rVV10": {"on_each_member's_sign": {"agree": 3, "disagree": 0}, "on_each_pair's_order": {"agree": 3, "disagree": 0}, "mean_difference": 0.0333, "mean_absolute_difference_as_percent_of_the_mean_size": 4.4, "mean_absolute_difference_in_changes_between_members_as_percent_of_their_mean_size": 22.5}}}, {"quantity": "the permittivity between fields of ±1 MV/cm normal to the film", "methods_and_checks": ["DFT in VASP at 0 K, in small ordered cells, from structures that the learned potential PET-MAD proposed. Each functional has its own relaxations. For such cells it has no check against measurements."], "members": [{"member": "−2%", "r²SCAN+rVV10": 43.2, "PBEsol": 46.0, "LDA": 40.3}, {"member": "0%", "note": "Its own record lists a doubt.", "r²SCAN+rVV10": 50.1, "PBEsol": 54.9, "LDA": 48.1}, {"member": "+2%", "r²SCAN+rVV10": 45.0, "PBEsol": 52.1, "LDA": 45.3}], "agreement": {"margin": 1.4, "all methods": {"on_each_member's_sign": {"agree": 3, "disagree": 0}, "on_each_pair's_order": {"agree": 3, "disagree": 0}}, "PBEsol against r²SCAN+rVV10": {"on_each_member's_sign": {"agree": 3, "disagree": 0}, "on_each_pair's_order": {"agree": 3, "disagree": 0}, "mean_difference": 4.9, "mean_absolute_difference_as_percent_of_the_mean_size": 10.6, "mean_absolute_difference_in_changes_between_members_as_percent_of_their_mean_size": 62.3}, "LDA against r²SCAN+rVV10": {"on_each_member's_sign": {"agree": 3, "disagree": 0}, "on_each_pair's_order": {"agree": 3, "disagree": 0}, "mean_difference": -1.53, "mean_absolute_difference_as_percent_of_the_mean_size": 3.8, "mean_absolute_difference_in_changes_between_members_as_percent_of_their_mean_size": 46.4}}}, {"quantity": "the gap, in eV", "methods_and_checks": ["DFT in VASP at 0 K, in small ordered cells, from structures that the learned potential PET-MAD proposed. Each functional has its own relaxations, but for the hybrids and any G₀W₀, which are on the r²SCAN+rVV10 structures. Of the checks against measurements that bear on such cells, HSE06 passed 1 and missed none, as the members' records say."], "members": [{"member": "−2%", "r²SCAN+rVV10": 3.79, "PBEsol": 3.28, "LDA": 3.31, "HSE06": 4.8, "dielectric-dependent hybrid": 5.11}, {"member": "0%", "note": "Its own record lists a doubt.", "r²SCAN+rVV10": 3.74, "PBEsol": 3.25, "LDA": 3.28, "HSE06": 4.75, "dielectric-dependent hybrid": 5.07}, {"member": "+2%", "r²SCAN+rVV10": 3.52, "PBEsol": 3.03, "LDA": 3.06, "HSE06": 4.52, "dielectric-dependent hybrid": 4.83}], "agreement": {"margin": 0.02, "all methods": {"on_each_member's_sign": {"agree": 3, "disagree": 0}, "on_each_pair's_order": {"agree": 3, "disagree": 0}}, "PBEsol against r²SCAN+rVV10": {"on_each_member's_sign": {"agree": 3, "disagree": 0}, "on_each_pair's_order": {"agree": 3, "disagree": 0}, "mean_difference": -0.497, "mean_absolute_difference_as_percent_of_the_mean_size": 13.5, "mean_absolute_difference_in_changes_between_members_as_percent_of_their_mean_size": 7.4}, "LDA against r²SCAN+rVV10": {"on_each_member's_sign": {"agree": 3, "disagree": 0}, "on_each_pair's_order": {"agree": 3, "disagree": 0}, "mean_difference": -0.467, "mean_absolute_difference_as_percent_of_the_mean_size": 12.7, "mean_absolute_difference_in_changes_between_members_as_percent_of_their_mean_size": 7.4}, "HSE06 against r²SCAN+rVV10": {"on_each_member's_sign": {"agree": 3, "disagree": 0}, "on_each_pair's_order": {"agree": 3, "disagree": 0}, "mean_difference": 1.01, "mean_absolute_difference_as_percent_of_the_mean_size": 27.3, "mean_absolute_difference_in_changes_between_members_as_percent_of_their_mean_size": 3.7}, "dielectric-dependent hybrid against r²SCAN+rVV10": {"on_each_member's_sign": {"agree": 3, "disagree": 0}, "on_each_pair's_order": {"agree": 3, "disagree": 0}, "mean_difference": 1.32, "mean_absolute_difference_as_percent_of_the_mean_size": 35.8, "mean_absolute_difference_in_changes_between_members_as_percent_of_their_mean_size": 7.4}}}]}